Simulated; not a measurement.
{"material": "amorphous SiO₂/largely crystalline HfO₂ with an oxide layer of 75% Rb and 25% Y", "family": "dipole layers between amorphous silica and largely crystalline hafnia", "design": {"dopant": "Rb", "codopant": "Y", "share": 25}, "added_cations_1e14_per_cm2": {"Rb": 5.44, "Y": 1.81}, "method": "Learned potentials made this structure. NEP89 quenched the two films, and PET-MAD relaxed them, and then, with every mass set to 25 u, melted the middle of the stack at 5000 K, held it at 3200 K for 4.5 ps, cooled it to 1400 K in 9 ps and then to 100 K, and relaxed it. r²SCAN at 500 eV (PAW, Γ point, dipole correction) then relaxed it for up to 12 steps, towards 0.12 eV/Å. Atoms tagged 0 stayed where the potentials put them, and those tagged 2 moved as one body. The undoped stacks' and crystalline oxides' values were calculated beforehand in the DFT code, with the same PAW files. A threshold shift is the vacuum step of a blank, which is the same stack with a layer of HfO₂, less this stack's.", "check_against_measurements": "This method missed its check: for six elements, differences between mean shifts were 0.32 V off, where 0.25 was allowed and predicting no change gives 0.44. That supports a large change's direction, and not its size. The other quantities are unchecked. No measured shift was compared for Rb. Measured with Y alone, in other stacks: −0.14 V for 0.1 nm of its oxide, and −0.22 V for 0.7 nm (Zheng et al., IEEE Transactions on Electron Devices, 2022).", "limits": "There is no silicon channel, gate metal or fixed charge, and the layer was put at the interface by hand. The potentials have no explicit long-range electrostatics. PET-MAD's energies favour large dipoles more than r²SCAN's do, so it probably exaggerates differences between layers. The slab's free faces can set its gap. The melt's height is fixed by an assumed volume for each oxide, which the added thickness mostly repeats.", "note": "This is one small glass. Its step scatters from glass to glass by 0.6 to 1.2 V, depending on the layer, so only the mean of many is a prediction. A state's shares are as the DFT code divides it among the atoms, and another division would give other shares.", "zero_of_the_shifts": "The blank only adds HfO₂ to HfO₂, which should shift nothing, yet its vacuum step lies 0.26 ± 0.05 V from that of the stack with no layer, for an unknown cause. So the zero of these shifts is unsure by about that much, and those from the blank were mostly more negative than the measured ones.", "threshold_shift_of_all_cells_V": {"mean": -1.668, "standard_error": 0.107, "cells": 122, "mean_from_the_stack_with_no_layer": -1.406}, "r2SCAN": {"vacuum_step_hafnia_less_silica_eV": -0.175, "slab_gap_eV": 4.129, "highest_filled_state_shares": {"Si": 0.0, "O": 0.95, "Hf": 0.05, "Rb": 0.0, "Y": 0.0}, "lowest_empty_state_shares": {"Si": 0.22, "O": 0.67, "Hf": 0.02, "Rb": 0.1, "Y": 0.0}, "threshold_shift_V": -1.69, "largest_force_left_eV_per_angstrom": 0.039, "dopants": {"Rb": {"effective_coordination_number": 6.35, "oxygen_bond_angstrom": 2.962, "share_of_its_oxygens_on_Si": 0.72, "share_of_its_oxygens_on_Hf": 0.47}, "Y": {"effective_coordination_number": 6.16, "oxygen_bond_angstrom": 2.285, "share_of_its_oxygens_on_Si": 0.31, "share_of_its_oxygens_on_Hf": 0.85}}, "Si_O_Si_bridges": 43, "oxygens_on_one_Si": 11, "O_O_bonds": 0}, "structure_from_the_learned_potentials": {"cell_angstrom": [10.5, 10.5, 29.0], "elements": "Si O O O O Si O Si O O O O O O O O Si O O O O Si Si O Si Si Si Si O O O O O O O O O Si O O O Si Si O O O Si O Si Si Si Si O O Si O O O O O O O Si Si O O Si Si O Si O O O O O O O Hf O O O O O O Hf Hf Hf Hf Hf Hf Hf O O Hf Hf Hf Hf Hf Hf Hf Hf Hf Hf O O O O O Hf O O O Hf O O Hf O O O O O O O O O O O O O Hf O O Hf O O O O O Hf O O O O O Rb O O Rb Rb Rb Rb Rb O O O Y Y O", "tags": "00000110011001011111111110001000100000011011111001110100100101001111111022111212111212111222212111111221221221112122111222122212221122221112211211111111111111", "positions_angstrom": [[9.438, 1.567, 7.202], [3.667, 6.087, 7.361], [10.252, 8.343, 5.581], [7.912, 2.169, 7.355], [0.241, 3.894, 8.483], [0.754, 7.767, 11.812], [8.507, 4.714, 12.579], [0.986, 3.529, 7.11], [6.335, 0.138, 7.116], [6.553, 5.874, 11.313], [4.034, 10.351, 10.416], [3.45, 8.221, 8.884], [4.907, 9.695, 5.224], [2.094, 1.914, 10.026], [9.073, 8.654, 8.081], [5.004, 3.569, 16.481], [3.783, 4.51, 16.966], [5.643, 8.358, 11.682], [0.136, 4.856, 11.05], [3.669, 1.163, 17.917], [2.19, 7.166, 11.8], [6.368, 7.357, 10.429], [10.078, 5.195, 12.663], [10.162, 6.831, 12.664], [9.862, 4.819, 9.556], [6.342, 1.71, 7.471], [2.511, 9.424, 8.294], [1.383, 8.343, 5.785], [0.693, 9.202, 12.658], [2.467, 2.821, 7.232], [5.47, 8.047, 7.165], [5.261, 2.635, 6.655], [8.393, 4.235, 9.949], [9.355, 0.16, 6.421], [1.267, 4.969, 6.435], [10.402, 2.577, 6.346], [9.43, 6.233, 8.821], [3.481, 10.419, 5.636], [10.253, 1.352, 8.596], [1.581, 10.104, 9.395], [5.385, 6.514, 9.339], [2.72, 5.62, 6.115], [3.755, 10.42, 16.802], [6.67, 3.192, 11.452], [5.972, 1.975, 9.068], [6.144, 8.898, 9.46], [3.216, 1.155, 10.95], [7.583, 8.795, 5.836], [6.082, 9.27, 6.301], [5.918, 2.005, 10.686], [5.516, 9.691, 10.675], [9.271, 7.73, 9.399], [2.229, 6.995, 5.351], [0.041, 0.771, 11.176], [9.071, 9.065, 6.492], [2.196, 9.582, 5.066], [2.46, 0.672, 12.3], [1.453, 8.596, 7.391], [3.56, 4.339, 5.448], [8.002, 7.654, 10.393], [3.37, 10.364, 7.276], [0.02, 8.099, 10.359], [4.518, 7.212, 8.174], [3.714, 2.834, 6.135], [0.372, 1.059, 13.837], [4.213, 5.874, 17.747], [0.845, 0.313, 12.55], [7.513, 4.578, 11.292], [5.11, 0.238, 15.957], [0.774, 0.952, 9.75], [4.364, 2.273, 11.206], [3.457, 1.497, 5.205], [0.256, 9.848, 21.908], [3.76, 2.074, 22.116], [9.192, 6.027, 19.96], [10.486, 8.802, 18.127], [2.398, 10.212, 15.984], [7.259, 0.602, 23.496], [5.514, 6.014, 20.039], [7.255, 9.847, 21.909], [0.154, 1.011, 18.212], [7.237, 3.538, 18.313], [2.012, 0.727, 19.884], [5.507, 7.008, 23.927], [7.284, 4.944, 19.789], [3.758, 0.6, 23.495], [8.948, 2.311, 18.489], [7.213, 10.176, 19.826], [3.683, 10.023, 19.833], [2.007, 8.439, 22.392], [9.008, 3.192, 22.412], [9.006, 4.566, 23.881], [2.008, 1.752, 23.932], [0.381, 4.165, 16.192], [5.507, 8.438, 22.392], [0.227, 9.968, 19.729], [1.86, 2.224, 18.542], [6.966, 9.887, 16.461], [9.098, 7.366, 18.452], [3.773, 5.03, 19.888], [5.517, 2.358, 18.428], [7.256, 5.858, 23.506], [3.756, 5.859, 23.506], [5.478, 8.775, 20.22], [9.006, 7.007, 23.927], [5.506, 9.813, 23.859], [7.491, 8.935, 18.233], [2.005, 4.566, 23.881], [5.508, 3.19, 22.413], [7.39, 6.252, 18.2], [1.524, 2.456, 16.46], [1.948, 3.424, 20.328], [0.257, 5.858, 23.505], [5.43, 0.804, 19.815], [3.755, 4.598, 21.927], [0.258, 0.602, 23.495], [7.154, 1.042, 17.963], [8.914, 0.754, 19.916], [2.027, 5.977, 19.677], [0.256, 4.6, 21.925], [5.507, 4.566, 23.88], [7.258, 4.6, 21.926], [2.042, 8.788, 20.263], [0.257, 2.076, 22.116], [9.01, 9.811, 23.86], [2.006, 7.008, 23.925], [4.016, 9.196, 17.913], [3.757, 7.322, 22.11], [0.256, 7.321, 22.108], [9.007, 8.437, 22.392], [3.477, 3.626, 18.376], [8.982, 3.474, 20.233], [2.009, 3.19, 22.412], [9.008, 1.75, 23.934], [7.257, 7.321, 22.109], [7.259, 2.076, 22.117], [5.455, 3.467, 20.16], [9.384, 2.761, 16.427], [0.392, 4.905, 19.903], [5.51, 1.751, 23.934], [2.008, 9.813, 23.86], [10.124, 5.924, 17.201], [9.016, 8.672, 20.269], [3.752, 9.847, 21.907], [3.423, 2.357, 14.423], [6.345, 0.513, 11.242], [0.162, 4.601, 14.056], [1.968, 7.458, 17.024], [3.128, 5.005, 10.534], [7.363, 4.948, 15.692], [8.264, 9.066, 13.03], [3.686, 8.394, 13.783], [6.218, 8.13, 16.092], [0.298, 3.642, 18.354], [2.466, 4.826, 16.091], [0.14, 0.692, 15.952], [5.61, 7.504, 18.24], [8.648, 10.171, 15.572]]}, "structure_after_r2SCAN": {"cell_angstrom": [10.5, 10.5, 29.0], "elements": "Si O O O O Si O Si O O O O O O O O Si O O O O Si Si O Si Si Si Si O O O O O O O O O Si O O O Si Si O O O Si O Si Si Si Si O O Si O O O O O O O Si Si O O Si Si O Si O O O O O O O Hf O O O O O O Hf Hf Hf Hf Hf Hf Hf O O Hf Hf Hf Hf Hf Hf Hf Hf Hf Hf O O O O O Hf O O O Hf O O Hf O O O O O O O O O O O O O Hf O O Hf O O O O O Hf O O O O O Rb O O Rb Rb Rb Rb Rb O O O Y Y O", "tags": "00000110011001011111111110001000100000011011111001110100100101001111111022111212111212111222212111111221221221112122111222122212221122221112211211111111111111", "positions_angstrom": [[9.438, 1.567, 7.202], [3.667, 6.087, 7.361], [10.252, 8.343, 5.581], [7.912, 2.169, 7.355], [0.241, 3.894, 8.483], [0.69, 7.87, 11.812], [8.492, 4.75, 12.497], [0.986, 3.529, 7.11], [6.335, 0.138, 7.116], [6.509, 5.86, 11.292], [4.047, 10.354, 10.349], [3.45, 8.221, 8.884], [4.907, 9.695, 5.224], [2.101, 1.922, 9.99], [9.073, 8.654, 8.081], [4.803, 3.911, 16.097], [3.619, 4.892, 16.593], [5.604, 8.341, 11.632], [0.131, 4.89, 10.974], [3.479, 1.551, 17.587], [2.138, 7.297, 11.817], [6.356, 7.35, 10.41], [10.047, 5.26, 12.526], [10.079, 6.89, 12.571], [9.836, 4.813, 9.516], [6.342, 1.71, 7.471], [2.511, 9.424, 8.294], [1.383, 8.343, 5.785], [0.544, 9.278, 12.689], [2.467, 2.821, 7.232], [5.47, 8.047, 7.165], [5.261, 2.635, 6.655], [8.365, 4.233, 9.9], [9.355, 0.16, 6.421], [1.267, 4.969, 6.435], [10.402, 2.577, 6.346], [9.43, 6.233, 8.821], [3.481, 10.419, 5.636], [10.253, 1.352, 8.596], [1.59, 10.111, 9.385], [5.386, 6.504, 9.318], [2.72, 5.62, 6.115], [3.553, 10.826, 16.458], [6.66, 3.18, 11.431], [5.962, 1.964, 9.06], [6.166, 8.895, 9.433], [3.208, 1.134, 10.912], [7.583, 8.795, 5.836], [6.082, 9.27, 6.301], [5.905, 1.987, 10.681], [5.518, 9.685, 10.64], [9.262, 7.732, 9.398], [2.229, 6.995, 5.351], [0.006, 0.791, 11.116], [9.071, 9.065, 6.492], [2.196, 9.582, 5.066], [2.423, 0.613, 12.225], [1.453, 8.596, 7.391], [3.56, 4.339, 5.448], [7.989, 7.617, 10.382], [3.37, 10.364, 7.276], [-0.001, 8.168, 10.332], [4.518, 7.212, 8.174], [3.714, 2.834, 6.135], [0.34, 1.297, 13.676], [4.083, 6.274, 17.302], [0.786, 0.375, 12.505], [7.479, 4.571, 11.241], [4.868, 0.64, 15.559], [0.782, 0.96, 9.731], [4.351, 2.252, 11.196], [3.457, 1.497, 5.205], [0.054, 10.311, 21.529], [3.559, 2.537, 21.738], [8.995, 6.492, 19.606], [10.249, 9.302, 17.682], [2.175, 10.575, 15.698], [7.057, 1.065, 23.118], [5.319, 6.466, 19.641], [7.053, 10.31, 21.531], [-0.023, 1.452, 17.962], [7.03, 3.968, 17.962], [1.854, 1.173, 19.59], [5.305, 7.472, 23.549], [7.092, 5.394, 19.421], [3.557, 1.063, 23.117], [8.746, 2.74, 18.169], [6.99, 10.608, 19.452], [3.499, 10.45, 19.462], [1.806, 8.902, 22.014], [8.806, 3.655, 22.034], [8.804, 5.029, 23.503], [1.807, 2.215, 23.553], [0.231, 4.497, 15.945], [5.306, 8.902, 22.014], [0.038, 10.387, 19.367], [1.69, 2.645, 18.254], [6.753, 10.34, 16.097], [8.902, 7.808, 18.076], [3.583, 5.466, 19.523], [5.319, 2.79, 18.079], [7.055, 6.321, 23.128], [3.555, 6.322, 23.128], [5.284, 9.215, 19.84], [8.805, 7.47, 23.549], [5.304, 10.276, 23.481], [7.273, 9.366, 17.851], [1.804, 5.029, 23.502], [5.307, 3.653, 22.034], [7.22, 6.681, 17.81], [1.347, 2.804, 16.194], [1.778, 3.908, 19.964], [0.055, 6.321, 23.127], [5.228, 1.254, 19.47], [3.554, 5.061, 21.548], [0.056, 1.065, 23.117], [6.919, 1.465, 17.59], [8.671, 1.197, 19.561], [1.848, 6.421, 19.255], [0.055, 5.063, 21.547], [5.305, 5.03, 23.502], [7.056, 5.063, 21.548], [1.83, 9.225, 19.855], [0.056, 2.54, 21.738], [8.808, 10.274, 23.482], [1.804, 7.471, 23.547], [3.859, 9.595, 17.539], [3.556, 7.785, 21.732], [0.055, 7.784, 21.73], [8.806, 8.9, 22.014], [3.307, 4.045, 18.015], [8.775, 3.944, 19.868], [1.808, 3.654, 22.034], [8.807, 2.214, 23.556], [7.055, 7.784, 21.731], [7.058, 2.539, 21.739], [5.248, 3.92, 19.797], [9.199, 3.124, 16.137], [0.196, 5.379, 19.527], [5.309, 2.214, 23.556], [1.807, 10.276, 23.482], [9.964, 6.33, 16.924], [8.839, 9.115, 19.876], [3.551, 10.31, 21.529], [3.088, 2.716, 14.113], [6.341, 0.496, 11.224], [0.198, 4.674, 13.857], [1.772, 7.854, 16.688], [3.109, 5.125, 10.613], [7.175, 5.195, 15.37], [8.107, 8.862, 13.135], [3.731, 8.569, 13.762], [6.074, 8.566, 15.66], [0.107, 4.036, 18.053], [2.281, 5.19, 15.757], [-0.049, 0.97, 15.756], [5.43, 7.92, 17.848], [8.443, 10.578, 15.239]]}, "run_times": ["melt and quench of 2 cells with the learned potential PET-MAD, 64 runs (158 atoms): 3,027 to 5,849 s each on 4 vCPUs (AMD EPYC).", "r²SCAN relaxation, 123 runs (158 atoms): 144 to 1,060 s each on 16 vCPUs (AMD EPYC, Intel Xeon).", "HSE06 single point, 4 runs (158 atoms): 428 to 952 s each on 16 vCPUs (AMD EPYC, Intel Xeon)."]}